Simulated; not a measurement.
{"formula": "Bi4GeSe7", "space_group": "P-3m1", "property": "spin–orbit splittings at the band edges", "method": {"name": "r²SCAN with spin–orbit coupling", "program": "dft", "known_error": "In our tests on 11 semiconductors with no atom heavier than tellurium, r²SCAN's split-off energies were typically 5% under the measured ones (in Carrier and Wei, arXiv:cond-mat/0403409), while its gaps are usually too narrow, and its spin splittings have had only one test against measurement (Sakano et al., arXiv:1205.3005)."}, "notes": ["The bands, and so the gap, were made self-consistent with spin–orbit coupling, with no atom moved.", "The crystal has an inversion, which with time reversal keeps every level twofold, so no band's spins are split.", "The remaining notes are on the crystal's structure and ground state.", "The ground state's two gaps alone don't show whether spin–orbit coupling has inverted the bands.", "Without spin–orbit coupling, the gap in r²SCAN+rVV10 of a compound of Pb, Bi or Po can be far wider than the real one, as it is in PbTe and Bi₂Te₃.", "With spin–orbit coupling a gap in r²SCAN+rVV10 is usually too narrow, unless the bands are inverted, so it needn't be nearer the real one than the gap without."], "caution": "Some of these results are doubtful; see the notes after them.", "values": {"r²SCAN_gap_without_the_coupling_eV": 0.68, "r²SCAN_gap_with_the_coupling_eV": 0.12, "valence_top_at": "A", "conduction_bottom_at": "A", "valence_spin_splitting_meV": 0, "valence_spin_splitting_coefficient_α_eV_Å": 0, "conduction_spin_splitting_meV": 0, "conduction_spin_splitting_coefficient_α_eV_Å": 0}, "structure": {"cell": {"a": 4.114, "c": 22.826}, "sites": [["Bi", "2d", "1/3", "2/3", 0.1542], ["Bi", "2d", "1/3", "2/3", 0.4147], ["Ge", "1a", 0, 0, 0], ["Se", "1b", 0, 0, 0.5], ["Se", "2c", 0, 0, 0.2228], ["Se", "2d", "1/3", "2/3", 0.654], ["Se", "2d", "1/3", "2/3", 0.9321]], "relaxed_in": "r²SCAN+rVV10", "starting_structure": "a calculated one from the Alexandria database"}, "ground_state": {"method": "r²SCAN+rVV10", "program": "dft", "energy_above_hull_meV_per_atom": 16, "magnetic_order": "none"}, "notes_on_the_results": {"notes": ["In so narrow a gap the coupling may have inverted the bands, which this calculation doesn't check.", "Without the coupling, neither edge is a threefold level that lies clear of the other bands, so no split-off energy is given."]}, "run_times": {"this_property": ["r²SCAN single point, 2 runs (12 atoms): 12 s (144 k-points) and 13 s (36 k-points) on 4 vCPUs (Intel Xeon).", "r²SCAN single point with band energies (12 atoms, 144 k-points, bands at 71 k-points): 10 s on 16 vCPUs (AMD EPYC).", "r²SCAN single point with band energies (12 atoms, 144 k-points, bands at 8 k-points): 10 s on 4 vCPUs (AMD EPYC).", "r²SCAN+SOC single point with band energies (12 atoms, 98 k-points, with a search for the band edges over many further k-points): 22 s on 16 vCPUs (AMD EPYC).", "Together these used 11 vCPU-minutes."]}}